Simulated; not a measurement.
{"material": "amorphous SiO₂/largely crystalline HfO₂ with an oxide layer of 50% Be and 50% Mg, at 10.9×10¹⁴ cations/cm²", "family": "thinner and thicker dipole layers between amorphous silica and largely crystalline hafnia", "design": {"dopant": "Be", "codopant": "Mg", "share": 50, "cations": 12}, "added_cations_1e14_per_cm2": {"Be": 5.44, "Mg": 5.44}, "method": "Learned potentials made this structure. NEP89 quenched the two films, and PET-MAD relaxed them, and then, with every mass set to 25 u, melted the middle of the stack at 5000 K, held it at 3200 K for 4.5 ps, cooled it to 1400 K in 9 ps and then to 100 K, and relaxed it. r²SCAN at 500 eV (PAW, Γ point, dipole correction) then relaxed it for up to 12 steps, towards 0.12 eV/Å. Atoms tagged 0 stayed where the potentials put them, and those tagged 2 moved as one body. The undoped stacks' and crystalline oxides' values were calculated beforehand in the DFT code, with the same PAW files. A threshold shift is the vacuum step of a blank, which is the same stack with a layer of HfO₂, less this stack's. The blank's layer has as many cations as this one. What HSE06 adds to the blank is taken from a blank with eight. No cell was tested for whether bonds still join the silica to the hafnia.", "check_against_measurements": "At this dose the method failed its check. With La, Al and Y, mean shifts from the blank were 0.37 V off, where predicting no shift gives 0.29, though the three came out in the measured order. From the stack with no layer, which wasn't the check's zero, they were 0.20 V off. The measured values were interpolated or scaled from other doses, and the other elements and quantities are unchecked at this one. No measured shift was compared for Be. Measured with Mg alone, in other stacks: −0.2 V (Ritzenthaler et al., ICICDT 2015) and −0.5 V (Sato et al., VLSI Symposium 2008), both at unknown doses.", "limits": "There is no silicon channel, gate metal or fixed charge, and the layer was put at the interface by hand. The potentials have no explicit long-range electrostatics. PET-MAD's energies favour large dipoles more than r²SCAN's do, so it probably exaggerates differences between layers. The slab's free faces can set its gap. The melt's height is fixed by an assumed volume for each oxide, which the added thickness mostly repeats.", "note": "This is one small glass. Its step scatters from glass to glass by 0.6 to 1.2 V, depending on the layer, so only the mean of many is a prediction. A state's shares are as the DFT code divides it among the atoms, and another division would give other shares.", "zero_of_the_shifts": "The blank only adds HfO₂ to HfO₂, which should shift nothing, yet its vacuum step lies 0.41 ± 0.05 V from that of the stack with no layer, for an unknown cause. So the zero of these shifts is unsure by about that much, and those from the blank were mostly more negative than the measured ones. This layer's mean shift is negative from the blank and positive from the stack with no layer, so the calculation doesn't show which way it moves a threshold.", "threshold_shift_of_all_cells_V": {"mean": -0.399, "standard_error": 0.084, "cells": 128, "mean_from_the_stack_with_no_layer": 0.011}, "r2SCAN": {"vacuum_step_hafnia_less_silica_eV": -1.548, "slab_gap_eV": 3.899, "highest_filled_state_shares": {"O": 0.95, "Si": 0.03, "Hf": 0.0, "Mg": 0.02, "Be": 0.0}, "lowest_empty_state_shares": {"O": 0.4, "Si": 0.0, "Hf": 0.6, "Mg": 0.0, "Be": 0.0}, "threshold_shift_V": -0.539, "largest_force_left_eV_per_angstrom": 0.09, "dopants": {"Be": {"effective_coordination_number": 3.25, "oxygen_bond_angstrom": 1.589, "share_of_its_oxygens_on_Si": 0.5, "share_of_its_oxygens_on_Hf": 0.5}, "Mg": {"effective_coordination_number": 4.13, "oxygen_bond_angstrom": 2.009, "share_of_its_oxygens_on_Si": 0.48, "share_of_its_oxygens_on_Hf": 0.48}}, "Si_O_Si_bridges": 39, "oxygens_on_one_Si": 18, "O_O_bonds": 0}, "structure_from_the_learned_potentials": {"cell_angstrom": [10.5, 10.5, 28.0], "elements": "O O Si O Si O O O O O Si Si O O O O O O O Si O O Si O O O O O Si O O O O Si O Si O Si O O Si O O O Si O O O Si O Si Si Si Si Si O O O O O O O O O Si Si Si Si O Si O Si O O O Hf O O O O O O O Hf Hf O O O O O Hf Hf O O O O O O Hf Hf O O Hf O Hf O O Hf Hf O Hf Hf O O Hf O Hf O O Hf O O O O O O Hf O Hf O O Hf O O O Hf O Hf Hf O O Hf Hf O O O O Mg O O Mg Mg Be Mg Be Be O O O Be Be O O Be O Mg Mg O", "tags": "111011001000011111000100110010101011101010011011010000000011000001111111212212121112222111212211112111111221122112221222212122221122111211222112111111111111111111111111", "positions_angstrom": [[10.373, 0.824, 12.587], [10.288, 4.668, 9.446], [1.342, 0.793, 9.124], [2.556, 7.418, 8.536], [8.794, 1.148, 12.238], [9.263, 7.464, 17.362], [2.048, 0.667, 7.709], [3.734, 3.728, 5.776], [1.494, 9.699, 9.672], [0.396, 8.59, 7.492], [4.088, 7.032, 8.186], [5.14, 9.681, 6.657], [4.251, 5.845, 7.098], [7.762, 10.405, 12.095], [4.38, 8.796, 14.891], [7.297, 0.818, 15.651], [0.268, 7.334, 9.787], [0.317, 5.778, 11.937], [7.866, 5.01, 7.387], [4.957, 4.532, 6.46], [5.914, 10.472, 7.858], [8.285, 10.477, 8.997], [1.022, 4.642, 8.35], [4.654, 8.32, 7.396], [2.128, 5.233, 13.909], [6.44, 9.098, 10.145], [7.579, 8.41, 7.687], [7.849, 2.363, 8.126], [7.901, 3.684, 13.696], [9.134, 9.117, 5.615], [9.043, 4.587, 14.393], [1.551, 3.405, 7.438], [7.007, 4.268, 9.745], [1.189, 8.236, 8.84], [6.582, 3.687, 14.738], [10.184, 5.976, 10.503], [5.043, 0.113, 11.836], [7.139, 3.821, 8.206], [3.885, 7.029, 12.475], [9.204, 5.132, 5.244], [4.582, 6.198, 11.214], [6.347, 9.361, 5.582], [3.873, 10.435, 5.984], [2.3, 4.889, 9.257], [6.356, 9.608, 11.74], [7.524, 7.031, 5.5], [6.13, 6.047, 11.532], [10.379, 1.426, 8.905], [2.306, 0.413, 6.126], [2.291, 1.646, 10.141], [7.704, 5.474, 5.838], [7.001, 9.549, 8.682], [0.225, 5.644, 5.631], [2.143, 3.384, 5.896], [7.676, 8.526, 6.062], [5.615, 3.677, 7.677], [6.231, 4.824, 5.432], [2.024, 1.841, 5.392], [4.644, 6.688, 9.661], [8.694, 1.906, 10.776], [0.423, 7.21, 5.175], [0.58, 5.734, 7.225], [1.295, 9.807, 5.46], [1.266, 4.502, 5.067], [0.193, 8.676, 5.9], [5.451, 4.825, 15.298], [7.381, 5.216, 10.995], [8.776, 1.485, 9.206], [8.573, 6.215, 10.628], [8.094, 9.843, 15.648], [2.596, 0.546, 12.875], [1.179, 0.842, 13.62], [9.196, 6.821, 21.099], [5.688, 5.14, 16.987], [7.447, 9.573, 22.872], [5.7, 8.284, 22.492], [3.95, 0.185, 19.255], [2.201, 4.301, 20.909], [3.891, 8.076, 19.188], [3.951, 1.891, 22.931], [4.089, 3.991, 15.289], [4.555, 1.272, 15.32], [2.478, 5.254, 17.196], [9.203, 3.042, 22.497], [0.448, 0.457, 21.398], [5.705, 4.292, 20.912], [0.452, 1.891, 22.926], [5.552, 7.659, 17.33], [0.592, 2.88, 19.156], [9.41, 2.364, 17.362], [9.198, 8.285, 22.491], [9.324, 9.061, 18.815], [3.944, 9.575, 22.866], [7.448, 7.133, 22.919], [7.544, 2.925, 19.099], [2.33, 10.476, 17.16], [4.045, 2.849, 18.831], [7.455, 8.149, 18.974], [7.448, 5.702, 21.392], [7.715, 1.39, 17.689], [7.372, 0.172, 19.251], [2.41, 7.821, 17.137], [5.647, 9.189, 18.89], [2.223, 2.59, 17.107], [2.215, 9.305, 18.818], [3.946, 7.135, 22.918], [3.949, 4.33, 22.864], [2.25, 3.925, 18.79], [2.113, 3.843, 15.364], [0.444, 9.576, 22.863], [3.947, 5.704, 21.392], [7.426, 6.674, 17.533], [7.241, 5.521, 19.208], [7.453, 1.889, 22.933], [3.949, 0.457, 21.404], [0.45, 4.332, 22.86], [3.938, 6.603, 17.761], [5.702, 9.543, 20.914], [2.199, 6.823, 21.094], [5.703, 3.039, 22.499], [2.202, 1.571, 21.11], [0.412, 0.06, 19.194], [5.698, 6.817, 21.102], [0.598, 8.06, 18.85], [2.196, 9.547, 20.908], [9.201, 4.296, 20.909], [2.202, 3.043, 22.495], [5.702, 1.568, 21.117], [3.966, 1.281, 17.357], [8.913, 10.155, 17.12], [9.199, 1.571, 21.113], [7.45, 0.454, 21.405], [0.423, 5.403, 18.974], [7.074, 8.628, 15.848], [0.39, 4.908, 15.987], [2.198, 8.287, 22.488], [5.316, 10.135, 17.179], [5.805, 3.908, 18.772], [0.448, 5.706, 21.387], [7.453, 4.329, 22.867], [9.193, 9.546, 20.912], [9.377, 3.92, 18.785], [0.647, 6.672, 17.154], [0.449, 7.136, 22.914], [5.943, 2.348, 17.179], [0.525, 7.545, 15.199], [4.052, 5.344, 19.282], [3.235, 0.216, 11.126], [5.468, 6.246, 14.595], [7.685, 4.255, 12.237], [4.37, 0.054, 13.776], [2.509, 9.04, 15.584], [0.004, 8.954, 14.747], [0.257, 5.897, 13.856], [5.521, 8.887, 16.077], [3.045, 5.676, 12.808], [3.717, 4.828, 11.597], [8.581, 4.937, 17.105], [9.142, 9.536, 14.523], [5.071, 7.631, 13.719], [5.978, 1.774, 15.612], [8.29, 2.136, 13.435], [6.075, 8.507, 12.853], [9.402, 4.59, 15.868], [1.301, 2.264, 14.408], [0.663, 1.425, 17.736], [2.735, 3.576, 10.481], [1.121, 10.033, 14.623]]}, "structure_after_r2SCAN": {"cell_angstrom": [10.5, 10.5, 28.0], "elements": "O O Si O Si O O O O O Si Si O O O O O O O Si O O Si O O O O O Si O O O O Si O Si O Si O O Si O O O Si O O O Si O Si Si Si Si Si O O O O O O O O O Si Si Si Si O Si O Si O O O Hf O O O O O O O Hf Hf O O O O O Hf Hf O O O O O O Hf Hf O O Hf O Hf O O Hf Hf O Hf Hf O O Hf O Hf O O Hf O O O O O O Hf O Hf O O Hf O O O Hf O Hf Hf O O Hf Hf O O O O Mg O O Mg Mg Be Mg Be Be O O O Be Be O O Be O Mg Mg O", "tags": "111011001000011111000100110010101011101010011011010000000011000001111111212212121112222111212211112111111221122112221222212122221122111211222112111111111111111111111111", "positions_angstrom": [[10.37, 0.4, 12.382], [10.258, 4.639, 9.396], [1.318, 0.78, 9.107], [2.556, 7.418, 8.536], [8.837, 0.928, 12.13], [9.301, 6.849, 17.065], [2.048, 0.667, 7.709], [3.734, 3.728, 5.776], [1.496, 9.691, 9.655], [0.396, 8.59, 7.492], [4.088, 7.032, 8.186], [5.14, 9.681, 6.657], [4.251, 5.845, 7.098], [7.704, 10.279, 12.022], [4.295, 8.255, 14.789], [7.309, 0.213, 15.295], [0.26, 7.316, 9.772], [0.514, 5.648, 11.825], [7.866, 5.01, 7.387], [4.957, 4.532, 6.46], [5.914, 10.472, 7.858], [8.281, 10.462, 8.992], [1.022, 4.642, 8.35], [4.654, 8.32, 7.396], [2.2, 4.823, 13.737], [6.448, 8.966, 10.085], [7.579, 8.41, 7.687], [7.849, 2.363, 8.126], [7.952, 3.454, 13.516], [9.134, 9.117, 5.615], [9.057, 4.438, 14.159], [1.551, 3.405, 7.438], [6.984, 4.32, 9.708], [1.189, 8.236, 8.84], [6.66, 3.373, 14.518], [10.245, 5.924, 10.476], [5.024, 0.075, 11.603], [7.139, 3.821, 8.206], [3.846, 6.813, 12.395], [9.204, 5.132, 5.244], [4.639, 6.058, 11.149], [6.347, 9.361, 5.582], [3.873, 10.435, 5.984], [2.283, 4.904, 9.271], [6.293, 9.542, 11.628], [7.524, 7.031, 5.5], [6.191, 6.054, 11.53], [10.37, 1.411, 8.835], [2.306, 0.413, 6.126], [2.267, 1.608, 10.139], [7.704, 5.474, 5.838], [7.001, 9.549, 8.682], [0.225, 5.644, 5.631], [2.143, 3.384, 5.896], [7.676, 8.526, 6.062], [5.615, 3.677, 7.677], [6.231, 4.824, 5.432], [2.024, 1.841, 5.392], [4.673, 6.638, 9.636], [8.729, 1.815, 10.75], [0.423, 7.21, 5.175], [0.58, 5.734, 7.225], [1.295, 9.807, 5.46], [1.266, 4.502, 5.067], [0.193, 8.676, 5.9], [5.443, 4.364, 15.032], [7.411, 5.164, 11.002], [8.779, 1.467, 9.171], [8.651, 6.136, 10.764], [8.07, 9.22, 15.293], [2.544, -0.138, 12.709], [1.166, 0.349, 13.416], [9.245, 6.175, 20.797], [5.7, 4.601, 16.723], [7.495, 8.927, 22.57], [5.748, 7.638, 22.191], [3.995, -0.436, 18.965], [2.249, 3.655, 20.607], [3.945, 7.466, 18.939], [3.999, 1.245, 22.629], [4.142, 3.44, 15.0], [4.56, 0.694, 15.053], [2.529, 4.675, 16.931], [9.251, 2.396, 22.195], [0.497, -0.189, 21.096], [5.753, 3.646, 20.61], [0.501, 1.245, 22.624], [5.598, 7.096, 17.092], [0.655, 2.25, 18.846], [9.452, 1.709, 17.07], [9.246, 7.639, 22.189], [9.344, 8.466, 18.504], [3.992, 8.929, 22.565], [7.496, 6.487, 22.617], [7.591, 2.287, 18.794], [2.375, 9.892, 16.898], [4.1, 2.236, 18.523], [7.507, 7.524, 18.702], [7.497, 5.056, 21.091], [7.748, 0.763, 17.365], [7.464, -0.46, 18.947], [2.455, 7.239, 16.923], [5.696, 8.588, 18.605], [2.266, 2.016, 16.79], [2.265, 8.697, 18.537], [3.994, 6.489, 22.617], [3.997, 3.684, 22.562], [2.306, 3.31, 18.489], [2.172, 3.349, 15.091], [0.492, 8.93, 22.561], [3.995, 5.058, 21.091], [7.46, 6.075, 17.266], [7.261, 4.899, 18.921], [7.501, 1.243, 22.632], [3.998, -0.189, 21.103], [0.499, 3.686, 22.558], [3.99, 6.021, 17.502], [5.751, 8.897, 20.612], [2.248, 6.177, 20.793], [5.751, 2.393, 22.197], [2.25, 0.925, 20.808], [0.442, -0.554, 18.879], [5.747, 6.171, 20.8], [0.622, 7.454, 18.604], [2.244, 8.901, 20.607], [9.249, 3.65, 20.607], [2.25, 2.397, 22.193], [5.75, 0.922, 20.815], [3.989, 0.696, 17.06], [8.9, 9.514, 16.766], [9.248, 0.925, 20.811], [7.498, -0.192, 21.104], [0.468, 4.778, 18.701], [7.041, 8.022, 15.524], [0.431, 4.387, 15.744], [2.246, 7.641, 22.186], [5.424, 9.596, 16.922], [5.864, 3.294, 18.462], [0.496, 5.06, 21.085], [7.502, 3.683, 22.565], [9.241, 8.9, 20.61], [9.427, 3.262, 18.486], [0.71, 6.103, 16.959], [0.497, 6.49, 22.613], [6.004, 1.772, 16.855], [0.648, 7.138, 15.009], [4.093, 4.723, 18.994], [3.211, 0.075, 10.958], [5.36, 5.812, 14.381], [7.59, 4.008, 12.088], [4.383, -0.557, 13.532], [2.384, 8.443, 15.327], [-0.011, 8.476, 14.514], [0.338, 5.545, 13.71], [5.518, 8.326, 15.857], [3.099, 5.393, 12.682], [3.88, 4.624, 11.48], [8.606, 4.311, 16.854], [9.093, 8.857, 14.158], [4.962, 7.295, 13.609], [5.987, 1.102, 15.363], [8.501, 1.945, 13.355], [5.833, 8.525, 12.799], [9.442, 4.17, 15.602], [1.373, 1.822, 14.076], [0.72, 0.804, 17.398], [2.794, 3.494, 10.361], [0.991, 9.662, 14.536]]}, "run_times": ["melt and quench of 2 cells with the learned potential PET-MAD, 64 runs (168 atoms): 2,767 to 6,503 s each on 4 vCPUs (AMD EPYC, Intel Xeon).", "r²SCAN relaxation, 128 runs (168 atoms): 121 to 727 s each on 16 vCPUs (AMD EPYC, Intel Xeon).", "HSE06 single point, 4 runs (168 atoms): 395 to 955 s each on 16 vCPUs (AMD EPYC, Intel Xeon)."]}